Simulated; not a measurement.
{"formula": "Hf2Cu3Ag", "space_group": "P4mm", "property": "magnetic ground state among collinear orders", "method": {"name": "r²SCAN", "program": "dft", "known_error": "On metals with no moment on V to Ni or in an f shell in our tests, it told rightly whether a magnet has a net moment or is an antiferromagnet in 4 of 7, gave moments to 7 of 18 that have no magnetic order, and made weak magnets' moments several times too large. Its competing phases and elements may have used any of our builds. Put on one zero, their energies agreed within 0.13 meV per atom in nine of ten, but about one magnetic run in fifty ended in another state."}, "notes": ["The moments are spins alone, and a site's is that within a sphere whose radius is about 0.4 of its atom's shortest bond.", "A label such as Hf1 counts that element's sites, in the structure's order.", "The values with spin–orbit coupling rest on a further run, with no atom moved and the spins started along c. All the others leave it out."], "caution": "Some of these results are doubtful; see the notes after them.", "structure": {"cell": {"a": 3.314, "c": 8.619}, "sites": [["Hf", "1a", 0, 0, 0], ["Hf", "1b", 0.5, 0.5, 0.4795], ["Cu", "1a", 0, 0, 0.3105], ["Cu", "1a", 0, 0, 0.6485], ["Cu", "1b", 0.5, 0.5, 0.169], ["Ag", "1b", 0.5, 0.5, 0.8056]], "relaxed_in": "r²SCAN", "starting_structure": "a calculated one from the Open Quantum Materials Database"}, "values": {"magnetic_order": "ferromagnetic", "kind_of_order_is_decided_in_this_method": false, "net_moment_μB_per_formula_unit": 0.64, "magnetisation_T": 0.078, "site_moments_μB": {"Hf1": 0.17, "Hf2": 0.12}, "spin_polarisation_at_fermi_level_percent": -11, "with_spin_orbit": {"net_spin_moment_μB_per_formula_unit": 0.17}, "without_it_on_the_same_k_points": {"net_spin_moment_μB_per_formula_unit": 0.18}, "list_of_orders": [{"order": "parallel spins (no moment on Hf)", "energy_meV_per_magnetic_atom": -0.3}, {"order": "parallel spins", "energy_meV_per_magnetic_atom": 0}, {"order": "no moments", "energy_meV_per_magnetic_atom": 4.8}]}, "ground_state": {"method": "r²SCAN", "program": "dft", "energy_above_hull_meV_per_atom": 92}, "notes_on_the_results": {"notes": ["By their coarse meshes of k-points, the list's energies can be several meV off.", "The polarisation is averaged over about 0.1 eV, and is negative since it favours the minority spin.", "The magnetic order is undecided, since a rougher run with opposed spins, which are slight within the atomic spheres, ended near or below parallel spins and wasn't followed up. The values are for the lowest of the other states. DFT often gives a metal weak moments that the real one lacks, so this one's may not be real.", "No state is clearly lower than this one, of those found from seven collinear starts. The list's distances and energies, per Hf, are from rougher runs with fewer k-points, on the structure relaxed from parallel spins. With the two compared states relaxed and with the full k-points, the best other state lies 7.6 meV per Hf higher. One rougher run, whose opposed spins are slight within the atomic spheres, ended 0.1 meV per Hf below parallel spins, and isn't counted among the other states. So parallel spins may lead by less or not at all.", "Its states at the Fermi level have no value with spin–orbit coupling, since the ground state and the further runs with it and without it don't all have the same net moment, which may or may not be the coupling's doing."]}}